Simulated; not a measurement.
{"formula": "TeSO4", "space_group": "Cc", "property": "spontaneous polarisation and its reversal", "method": {"name": "r²SCAN, with a search for a non-polar structure from which the Berry phase could be followed, at 0 K", "program": "The DFT code, with our own scripts for that search", "known_error": "In our tests on eight crystals a second program repeated the reference's energy within about 4 meV per atom, but those references all had sound paths to their crystals, and lay less than 200 meV per atom above them."}, "notes": ["The reference was relaxed with its symmetry held, and is given with its own axes, origin and order of sites.", "The search went on to far references, which take a large shear, or a shift of over 1.2 Å for some atom or 0.56 Å as a root mean square.", "Of six far references that were found, DFT was given only the two that a learned potential, PET-OMat, chose after relaxing each itself. No value here is the potential's.", "References were sought only in the crystal's primitive cell. An antipolar order that needs a larger cell wasn't tried, and could lie far lower, even below the crystal.", "The values leave out spin–orbit coupling.", "The remaining notes are on the crystal's structure and ground state.", "The gap in r²SCAN is typically 20 to 30% too narrow, by our tests.", "With spin–orbit coupling a gap in r²SCAN is usually too narrow, so it needn't be nearer the real one than the gap without."], "caution": "Some of these results are doubtful; see the notes after them.", "structure": {"cell": {"a": 7.761, "b": 12.311, "c": 4.414, "beta": 120.8}, "sites": [["Te", "4a", 0, 0.1126, 0], ["S", "4a", 0.0228, 0.3736, 0.2621], ["O", "4a", -0.0015, 0.2534, 0.3208], ["O", "4a", 0.2083, 0.368, 0.1815], ["O", "4a", 0.3569, 0.0963, 0.401], ["O", "4a", 0.4788, 0.451, 0.8715]], "relaxed_in": "r²SCAN", "starting_structure": "a calculated one from the Alexandria database"}, "values": {"spontaneous_polarisation_μC_per_cm2": null, "switching_barrier_upper_bound_meV_per_atom": null, "polar_well_depth_upper_bound_meV_per_atom": null, "ideal_switching_field_upper_bound_MV_per_cm": null, "reference_energy_above_the_crystal_meV_per_atom": 448, "reference_structure": {"space_group": "C2/c", "cell": {"a": 7.132, "b": 12.617, "c": 4.044, "beta": 107.18}, "sites": [["Te", "4e", 0, 0.1075, 0.25], ["S", "4e", 0, 0.6142, 0.25], ["O", "4e", 0, 0.7315, 0.25], ["O", "4e", 0, 0.9483, 0.25], ["O", "8f", 0.1987, 0.4024, 0.5925]]}}, "ground_state": {"method": "r²SCAN", "program": "dft", "energy_above_hull_meV_per_atom": 90, "magnetic_order": "none"}, "notes_on_the_results": {"notes": ["No polarisation or barrier is given. The reference is a non-polar structure halfway to the reversed crystal, but it has no gap, or one under 0.15 eV, in r²SCAN (whose gaps are usually too narrow). Each atom is taken straight to a nearby place of its kind in the reversed copy, so routes on which a group turns far, and most on which layers slide, aren't tried.", "The reference lies so high that it says little of how firmly the crystal is polar, and no depth is given for the polar well.", "A far one, in space group Imma, lies 465 meV per atom above the crystal. It gives no polarisation, since it has no gap, or one under 0.15 eV, in r²SCAN (whose gaps are usually too narrow)."]}, "run_times": {"this_property": ["r²SCAN relaxation, 3 runs (12 atoms, 54 k-points): from 31 s (13 steps) to 81 s (26 steps) on 4 vCPUs (AMD EPYC), summing to 2.5 min.", "r²SCAN relaxation, 6 runs (12 atoms): from 9 s (72 k-points, 2 steps) to 19 s (216 k-points, 9 steps) on 16 vCPUs (AMD EPYC), summing to 73 s.", "The learned potential PET-OMat, screening of polarisation-switching paths (12 atoms, 6 paths): 32 s on 4 vCPUs (AMD EPYC).", "r²SCAN single point with band energies, 2 runs (12 atoms, 135 k-points): 9 s (bands at 154 k-points) and 13 s (bands at 770 k-points) on 16 vCPUs (AMD EPYC).", "r²SCAN single point with band energies, 2 runs (12 atoms, 135 k-points): 6 s (bands at 29 k-points) and 7 s (bands at 12 k-points) on 4 vCPUs (AMD EPYC).", "Together these used 38 vCPU-minutes."]}}